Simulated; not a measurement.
{"material": "amorphous Si₄₃B₄₀P₁₇ oxide", "family": "silicate glasses and oxynitrides", "design": {"base": "Si", "second": "P", "second_percent": 17, "third": "B", "third_percent": 40, "fourth": null, "fourth_percent": 0, "nitrogen": 0}, "nominal_atomic_percent": {"B": 13.86, "O": 65.34, "P": 5.89, "Si": 14.9}, "method": "One cell of this glass, which learned potentials quenched from the melt and DFT then relaxed. One cell's values scatter about the glass's. Springs kept the hot anions from pairing. So fast a quench leaves more disorder than a real glass has, and the composition may really crystallise or unmix. VASP then calculated the cells in r²SCAN+rVV10 at one k-point, without spin. A cell counts as relaxed if no force is over 0.15 eV/Å. A learned potential proposes how the ions follow a strain or a field, and directions in which it slides are pinned. That can leave one cell's modulus a fifth too high. The moduli are Voigt's averages, an upper bound. Neighbours are counted within 1.32 times the cation's usual distance to its three nearest anions, and their means are over the cations. The mean bond length averages each kind of bond's median. The formation energy is from the elements' crystals and molecules, whose runs had their own cutoff and k-meshes, with no correction. The electrons' responses are plain r²SCAN's. The spectrum is of independent electrons on a finer mesh, with the empty bands raised by HSE06's shift. Tauc's line is fitted where α is 30,000 to 200,000 per cm, and no gap is given where it ends well below the cells' lowest transitions. The index is at 633 nm, from ε∞ in a finite field, with that spectrum's dispersion.", "check_against_measurements": {"summary": "Against measurements on dense films and bulk glasses of oxides and oxynitrides, this method's mean error, and its root-mean-square error in a change, were: density 1% low and 5% (45 cases); Young's modulus 18% low and 21% (29 cases); index 1% high and 3% (34 cases); dielectric constant κ 3% low and 37% (76 cases); Tauc gap 13% low and 23% (31 cases, and 1 with no value). Over amorphous materials of all sorts, they were 1% high and 2% for 50 bond lengths, and 1% high and 13% for 53 coordination numbers. No formation energy or thermal conductivity was compared.", "properties": {"density": {"bar": "met", "least_change_taken_as_resolved": "12%"}, "Young's modulus": {"bar": "missed, with an error in a change of 21% (23% among films), against a bar of 11% and 64% for predicting no change", "least_change_taken_as_resolved": "26%"}, "refractive index": {"bar": "missed, with an error in a change of 4.1% among films, against a bar of 3.5% and 19% for predicting no change", "least_change_taken_as_resolved": "7%"}, "dielectric constant κ": {"bar": "missed, with an error in a change of 37% (45% among films), against a bar of 15% and 90% for predicting no change", "least_change_taken_as_resolved": "57%"}, "Tauc gap": {"bar": "missed, with an error in a change of 23%, against a bar of 9% and 39% for predicting no change", "least_change_taken_as_resolved": "26%"}, "mean bond length": {"bar": "missed, with an error in a change of 2.7% among films, against a bar of 2% and 22% for predicting no change", "least_change_taken_as_resolved": "4%"}, "mean coordination number": {"bar": "missed, with an error in a change of 13% (15% among films), against a bar of 10% and 69% for predicting no change", "least_change_taken_as_resolved": "17%"}}}, "atoms_in_the_cell": {"B": 14, "O": 66, "P": 6, "Si": 15}, "density_g_per_cm3": 2.086, "youngs_modulus_gpa": 29.048, "mean_coordination": 3.629, "mean_bond_length_angstrom": 1.522, "formation_energy_ev_per_atom": -2.647, "static_dielectric_constant": 3.689, "refractive_index": 1.458, "tauc_gap_ev": 7.822, "bulk_modulus_gpa": 17.404, "shear_modulus_gpa": 11.887, "electronic_dielectric_constant": 2.103, "hse06_gap_between_levels_at_gamma_ev": 6.592, "failures": [], "structure_from_the_learned_potential": {"cubic_cell_side_angstrom": 11.286, "positions_angstrom": {"B": [[10.399, 6.419, 3.591], [5.9, 3.063, 5.514], [1.472, 3.729, 3.297], [5.383, 5.379, 2.301], [7.75, 2.474, 10.517], [8.658, 4.937, 8.23], [1.218, 10.676, 10.236], [7.78, 10.441, 7.205], [1.444, 2.806, 5.584], [0.674, 4.158, 10.016], [4.275, 1.102, 9.082], [2.741, 7.23, 4.16], [9.367, 6.51, 1.403], [2.794, 5.58, 2.461]], "O": [[3.923, 6.757, 4.67], [3.612, 1.993, 9.866], [7.724, 6.474, 5.808], [10.425, 1.977, 7.96], [0.917, 8.243, 7.16], [0.457, 9.864, 9.33], [5.593, 10.37, 0.828], [3.849, 0.988, 5.176], [0.829, 0.273, 2.816], [9.712, 7.008, 0.19], [1.925, 8.095, 4.871], [1.944, 3.677, 4.561], [6.26, 2.145, 4.604], [0.059, 5.172, 10.66], [8.518, 5.476, 1.555], [2.336, 6.775, 2.956], [6.315, 10.755, 4.968], [5.018, 0.401, 2.892], [3.968, 8.2, 11.239], [7.657, 3.677, 11.132], [1.498, 3.324, 10.63], [2.311, 1.384, 0.865], [5.19, 0.249, 9.609], [7.316, 8.532, 3.845], [1.86, 4.583, 2.339], [2.4, 2.528, 6.63], [9.52, 4.23, 7.384], [4.052, 5.28, 2.074], [2.998, 10.366, 1.918], [6.721, 9.322, 10.04], [1.241, 0.784, 9.82], [0.236, 3.443, 6.222], [2.504, 10.08, 6.392], [6.701, 4.189, 5.564], [8.18, 2.385, 9.195], [6.913, 8.124, 1.241], [5.981, 6.425, 2.933], [3.302, 7.685, 6.913], [9.971, 7.055, 2.524], [9.671, 0.936, 1.358], [0.431, 4.029, 8.622], [2.228, 7.918, 9.427], [0.94, 1.515, 5.0], [10.044, 1.36, 3.82], [5.373, 5.965, 6.739], [7.563, 1.323, 11.225], [6.52, 10.363, 7.72], [6.158, 4.328, 1.884], [5.642, 8.43, 5.885], [10.858, 5.797, 4.533], [7.341, 5.016, 7.854], [4.947, 8.937, 2.882], [4.846, 2.981, 6.382], [8.303, 10.156, 0.562], [2.696, 10.228, 10.229], [9.635, 0.376, 10.008], [8.635, 0.163, 7.574], [0.534, 2.767, 2.857], [8.127, 9.548, 6.234], [8.447, 3.041, 2.365], [7.62, 0.641, 3.079], [4.403, 9.103, 8.897], [4.099, 1.049, 7.712], [0.795, 10.549, 0.357], [10.931, 7.344, 9.165], [9.07, 5.549, 9.343]], "P": [[3.345, 8.832, 10.073], [2.183, 8.665, 6.332], [6.845, 5.49, 6.427], [0.295, 1.449, 3.633], [3.752, 1.791, 6.385], [10.824, 3.407, 7.542]], "Si": [[4.606, 7.238, 6.056], [8.839, 0.301, 0.13], [2.164, 1.838, 10.593], [8.877, 1.517, 2.65], [7.684, 4.114, 1.427], [6.267, 7.99, 2.727], [4.592, 10.335, 2.107], [0.788, 8.412, 8.795], [6.206, 0.676, 3.926], [6.845, 9.471, 0.351], [5.691, 10.089, 9.059], [9.178, 1.173, 8.686], [1.747, 11.253, 1.437], [6.869, 9.254, 5.225], [10.268, 6.288, 10.152]]}}, "structure_relaxed_by_dft": {"cubic_cell_side_angstrom": 11.304, "positions_angstrom": {"B": [[10.443, 6.423, 3.571], [5.897, 3.065, 5.512], [1.469, 3.753, 3.317], [5.387, 5.389, 2.294], [7.787, 2.477, 10.526], [8.679, 4.932, 8.219], [1.2, 10.695, 10.254], [7.796, 10.451, 7.22], [1.453, 2.797, 5.596], [0.655, 4.153, 10.04], [4.274, 1.105, 9.095], [2.771, 7.281, 4.175], [9.392, 6.516, 1.391], [2.795, 5.62, 2.484]], "O": [[3.936, 6.767, 4.692], [3.586, 1.982, 9.869], [7.725, 6.475, 5.8], [10.45, 1.968, 7.969], [0.94, 8.268, 7.165], [0.44, 9.874, 9.348], [5.598, 10.385, 0.84], [3.867, 0.976, 5.19], [0.818, 0.286, 2.817], [9.702, 7.016, 0.165], [1.986, 8.176, 4.894], [1.948, 3.676, 4.578], [6.269, 2.143, 4.611], [0.025, 5.166, 10.673], [8.545, 5.486, 1.571], [2.367, 6.84, 2.965], [6.331, 10.767, 4.981], [5.024, 0.394, 2.902], [3.959, 8.243, 11.256], [7.731, 3.677, 11.156], [1.486, 3.327, 10.657], [2.297, 1.378, 0.867], [5.188, 0.247, 9.626], [7.317, 8.545, 3.851], [1.835, 4.642, 2.384], [2.406, 2.498, 6.637], [9.543, 4.209, 7.387], [4.048, 5.275, 2.106], [2.996, 10.385, 1.924], [6.716, 9.339, 10.064], [1.213, 0.787, 9.845], [0.249, 3.431, 6.243], [2.561, 10.101, 6.503], [6.693, 4.198, 5.557], [8.218, 2.39, 9.202], [6.913, 8.135, 1.245], [5.98, 6.437, 2.936], [3.32, 7.688, 6.94], [10.028, 7.061, 2.5], [9.671, 0.946, 1.35], [0.413, 4.01, 8.647], [2.231, 7.952, 9.438], [0.935, 1.512, 4.996], [10.06, 1.371, 3.81], [5.392, 5.968, 6.754], [7.57, 1.315, 11.219], [6.54, 10.37, 7.746], [6.171, 4.355, 1.849], [5.653, 8.44, 5.901], [10.901, 5.797, 4.51], [7.361, 5.003, 7.833], [4.948, 8.948, 2.887], [4.841, 2.985, 6.38], [8.307, 10.171, 0.566], [2.685, 10.256, 10.242], [9.651, 0.365, 10.02], [8.646, 0.163, 7.583], [0.544, 2.778, 2.86], [8.136, 9.551, 6.247], [8.448, 3.045, 2.38], [7.63, 0.635, 3.09], [4.399, 9.127, 8.918], [4.129, 1.066, 7.719], [0.782, 10.56, 0.364], [10.961, 7.342, 9.167], [9.087, 5.557, 9.325]], "P": [[3.339, 8.867, 10.086], [2.225, 8.696, 6.374], [6.855, 5.488, 6.422], [0.289, 1.463, 3.632], [3.765, 1.784, 6.394], [10.847, 3.397, 7.553]], "Si": [[4.623, 7.244, 6.079], [8.848, 0.296, 0.123], [2.149, 1.84, 10.613], [8.879, 1.518, 2.65], [7.707, 4.127, 1.428], [6.269, 7.999, 2.733], [4.59, 10.349, 2.116], [0.786, 8.427, 8.801], [6.21, 0.671, 3.939], [6.848, 9.485, 0.357], [5.693, 10.108, 9.075], [9.203, 1.165, 8.693], [1.736, 11.263, 1.445], [6.88, 9.264, 5.236], [10.272, 6.297, 10.149]]}}, "run_times": ["melt and quench on the learned potential PET-MAD-S 1.6 (with VASP's single points, to correct its pressure), 6 runs (101 atoms): 6,108 to 8,618 s each on 4 vCPUs (AMD EPYC).", "r²SCAN+rVV10 relaxation in VASP, 6 runs (101 atoms): 380 to 706 s each on 16 vCPUs (AMD EPYC).", "r²SCAN response to a field in VASP, 4 runs (101 atoms): 856 to 2,217 s each on 16 vCPUs (AMD EPYC, Intel Xeon).", "r²SCAN response to a field in VASP (again, by damped steps, as the Born charges had missed their sum rule), 3 runs (101 atoms): 2,319 to 3,223 s each on 16 vCPUs (AMD EPYC).", "r²SCAN+rVV10 force constants in VASP, 4 runs (101 atoms): 553 to 662 s each on 16 vCPUs (AMD EPYC).", "r²SCAN+rVV10 elastic constants in VASP, 6 runs (101 atoms): 728 to 1,139 s each on 16 vCPUs (AMD EPYC, Intel Xeon).", "HSE06 levels in VASP, 4 runs (101 atoms): 106 to 239 s each on 16 vCPUs (AMD EPYC).", "r²SCAN optical spectrum in VASP, 4 runs (101 atoms): 390 to 899 s each on 16 vCPUs (AMD EPYC, Intel Xeon)."]}